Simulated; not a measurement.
{"formula": "Pd3Bi2Se2", "space_group": "I2_13", "property": "Bader charges", "method": {"name": "r²SCAN, with Bader's analysis of the density", "program": "our DFT code", "known_error": "In our tests on over 100 crystals, our DFT code's and VASP's mean charges of an element differed by 0.01 e in the median, and by about 0.3 e at most, in perchlorates, where our DFT code's match a calculation with all the electrons."}, "notes": ["A Bader charge is not an oxidation state: in a salt it's usually smaller, and in an alloy it also counts how the atoms share the space.", "Our own script averages the atoms' charges, and gives any maximum of the density on a bond between two like atoms of a non-metal or metalloid to those atoms.", "Electrons between the atoms, as in an electride, count as an atom's unless the density has a maximum there.", "The values leave out spin–orbit coupling."], "structure": {"cell": {"a": 8.517}, "sites": [["Pd", "12b", 0.2835, 0, 0.25], ["Bi", "8a", 0.015, 0.015, 0.015], ["Se", "8a", 0.2858, 0.2858, 0.2858]], "relaxed_in": "r²SCAN", "starting_structure": "a calculated one from the Alexandria database"}, "values": {"mean_charges_e": {"Pd": -0.18, "Bi": 0.63, "Se": -0.36}, "mean_basin_volumes_Å3": {"Pd": 18.7, "Bi": 25.1, "Se": 24.1}}, "ground_state": {"method": "r²SCAN", "program": "our DFT code", "energy_above_hull_meV_per_atom": 4, "magnetic_order": "none"}, "run_times": {"this_property": ["Our DFT code, r²SCAN single point with Bader charges (14 atoms, 256 k-points): 36 s on 4 vCPUs (AMD EPYC)."]}}